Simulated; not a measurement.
{"formula": "BiMgIrO6", "space_group": "P-31c", "property": "magnetocrystalline anisotropy and orbital moments", "method": {"name": "r²SCAN with spin–orbit coupling, in the projected form, by second variation", "program": "dft", "known_error": "Our tests hardly cover such a crystal, and so don't give its error. r²SCAN has no unique form for spins that can tilt. On 60 random magnets with small cells, in the DFT code but with older PAW data and coarser k-meshes, the spin–orbit part in its multicollinear form, which we trust less, differed from the projected form's by a median of 21%, and had the other sign for 6. In the projected form, second variation came within 10% of self-consistent runs for 56 of the 58 of those that had both."}, "notes": ["In the calculated order, spins are opposed in all of the Ir–Ir pairs at 5.32 Å and in none at 5.36 Å. The real crystal's pattern can be another.", "With so heavy an element, second variation can be a third off a self-consistent result.", "With 4d and 5d ions we have set three insulators against measurements, whose sizes are uncertain by a factor of two or three. For SrRu₂O₆ and NaOsO₃ r²SCAN gave the measured easy axis, but a smaller size, by up to about five times, or fifteen with canting left out. For (NH₄)₂ReF₆, with rubidium standing in for its ammonium, it gave about twice the size that a powder's susceptibility suggests, and the other sign.", "The anisotropy is for 0 K, and includes the dipolar energy. We haven't tested the orbital moments against measurements.", "The remaining notes are on the crystal's structure and ground state.", "The ground state's two gaps alone don't show whether spin–orbit coupling has inverted the bands.", "With spin–orbit coupling a gap in r²SCAN is usually too narrow, unless the bands are inverted, so it needn't be nearer the real one than the gap without.", "The magnetic orders were compared without spin–orbit coupling, which is strong on Ir, and can change which is lowest.", "r²SCAN can choose the wrong magnetic order, or give one to a crystal that really has none."], "caution": "The crystal's structure or ground state is in some doubt; see the notes after the results.", "values": {"anisotropy_constant_MJ_per_m3": 5.65, "anisotropy_energy_meV_per_magnetic_atom": 3.8, "easy_axis": "c", "direction_is_clear_of_the_known_error": null, "orbital_moments_μB": {"spins along c": {"Bi": 0.004, "Ir": 0.012, "O": 0.005}, "spins along [1 −1 0]": {"Bi": 0.001, "Ir": 0.044, "O": 0.007}}}, "structure": {"cell": {"a": 5.364, "c": 8.656}, "sites": [["Bi", "2c", "1/3", "2/3", 0.25], ["Mg", "2b", 0, 0, 0], ["Ir", "2d", "2/3", "1/3", 0.25], ["O", "12i", 0.0348, 0.3609, 0.6282]], "relaxed_in": "r²SCAN", "starting_structure": "a calculated one from the Alexandria database"}, "ground_state": {"method": "r²SCAN", "program": "dft", "energy_above_hull_meV_per_atom": 67, "magnetic_order": "antiferromagnetic"}, "notes_on_the_results": {"notes": ["These values may be far off, even in sign, since it is an insulator whose Ir has a d orbital of the minority spin that is 61% full.", "Spin–orbit coupling is added to the collinear state by second variation. In r²SCAN the spin moments within atomic spheres are Ir ±0.83, O ±0.10 μB. Without spin–orbit coupling, and on a rough k-mesh, the gap is about 0.4 eV.", "The easy axis comes out as c. Spins at right angles to it, along [1 −1 0], cost 3.80 meV per magnetic atom more, so K = 5.65 MJ/m³, to within about 0.26 from the k-points and their smearing.", "In meV per magnetic atom, the energy along [1 −1 0] less that along c is made of +3.81 from spin–orbit coupling in second variation and −0.01 from the dipolar fields between the atoms (without a sample's shape). Half the change in each element's spin–orbit energy is Bi −0.95, Mg +0.00, Ir +3.38, O −0.01. That splits what two elements cause together equally between them, and would add up to the first part if second order were exact. Here the shares add up to +2.41, which is far from it, so they are at best a rough guide to which element causes the anisotropy.", "Orbital moments are means over a site's atoms, projected on orthogonalised (Löwdin) atomic orbitals, in second variation, and positive where parallel to the atom's spin.", "The dipolar part is summed over the spin density of the run without spin–orbit coupling. It leaves out each atom's field on itself, taking an atom to be all the points that lie nearest to it.", "In its projected form, r²SCAN sees the spin density only along the direction that is being tested, so a tilt of the spins away from that direction has no exchange field.", "The finest k-mesh has 2,187 points, with a smearing of 0.05 eV. The directions are compared by their free energies at that smearing. The PAW data and the cutoff, of 627 eV, are the defaults of the DFT code.", "The remaining notes are on the crystal's structure and ground state.", "Without a U, the gap in r²SCAN of a compound with moments on an open d shell can be several times too narrow."]}, "run_times": {"this_property": ["r²SCAN single point (18 atoms, 81 k-points, spin-polarised): 38 s on 4 vCPUs (Intel Xeon).", "NumPy and SciPy, dipolar sum over the spin density: 17 s on 4 vCPUs (Intel Xeon).", "r²SCAN single point with force-theorem magnetic anisotropy, continued from the converged state, 2 runs (18 atoms, 81 k-points, spin-polarised): 4.8 min (648-point k-mesh for the non-self-consistent bands) and 10 min (2,187-point k-mesh for the non-self-consistent bands) on 4 vCPUs (Intel Xeon).", "Together these used 63 vCPU-minutes."]}}